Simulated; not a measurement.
{"formula": "Ag2In8Ga3", "space_group": "Cmmm", "property": "relaxed structure and formation energy", "method": {"name": "r²SCAN", "program": "dft", "known_error": "On alloys and other crystals with few anions or none in our tests, it missed measured formation enthalpies by 0.05 eV per atom and volumes by 1.5% on average. Its competing phases and elements may have used any of our builds. Put on one zero, their energies agreed within 0.13 meV per atom in nine of ten, but about one magnetic run in fifty ended in another state."}, "notes": ["The hull is built from a list of measured and predicted phases of these elements, in the same method. Most of those were relaxed by a learned potential and then loosely by DFT, which in a few left the potential's cell as it was.", "In our tests the cohesive energies of 22 transition metals missed by 0.4 eV per atom on average, and a compound carries its elements' errors in proportion.", "The states at the Fermi level are averaged over about 0.1 eV.", "A label such as In1 counts that element's sites, in the structure's order.", "The formation energy is relative to fcc Ag, tetragonal In and α-Ga.", "Our list of phases has no other structure of this formula, so none was compared."], "structure": {"cell": {"a": 9.756, "b": 13.491, "c": 4.744}, "sites": [["Ag", "4i", 0, 0.2571, 0], ["In", "4j", 0, 0.1372, 0.5], ["In", "4j", 0, 0.3811, 0.5], ["In", "8p", 0.2458, 0.3695, 0], ["Ga", "2a", 0, 0, 0], ["Ga", "4h", 0.2463, 0, 0.5]], "relaxed_in": "r²SCAN", "before_relaxation": {"source": "a calculated one from the Alexandria database", "space_group": "P2/m", "cell": {"a": 8.558, "b": 4.642, "c": 8.688, "beta": 109.49}, "sites": [["Ag", "2m", 0.2598, 0, 0.7378], ["In", "2m", 0.1175, 0, 0.3857], ["In", "2m", 0.384, 0, 0.1145], ["In", "2n", 0.1393, 0.5, 0.8575], ["In", "2n", 0.3848, 0.5, 0.6098], ["Ga", "1a", 0, 0, 0], ["Ga", "2n", 0.2419, 0.5, 0.2408]]}}, "values": {"formation_energy_eV_per_atom": 0.028, "energy_above_hull_meV_per_atom": 59, "cohesive_energy_eV_per_atom": 2.54, "band_gap_eV": 0.0, "states_at_fermi_level_per_eV_per_atom": 0.43, "unenhanced_sommerfeld_coefficient_mJ_per_K2_per_mol_of_atoms": 1.01, "density_g_per_cm3": 7.14, "volume_Å3_per_atom": 24.02, "magnetic_order": "none", "dimensions_of_bonding": 3, "is_polar": false, "nearest_neighbours_Å": {"Ag–In": 2.84, "In–Ga": 2.95}, "neighbours": {"Ag": "8 In at 2.84 to 3.01 Å and 1 Ga at 3.47 Å", "In1": "2 Ag at 2.87 Å, 4 Ga (2 at 3.01 and 2 at 3.03 Å) and 5 In (1 at 3.29 and 4 at 3.43 Å)", "In2": "2 Ag at 2.90 Å, 2 Ga at 2.95 Å and 6 In (1 at 3.21, 1 at 3.29 and 4 at 3.38 Å)", "In3": "2 Ag at 2.84 and 3.01 Å, 3 Ga (2 at 2.95 and 1 at 3.04 Å) and 6 In at 3.23 to 3.52 Å", "Ga1": "8 In (4 at 3.01 and 4 at 3.04 Å), 4 Ga at 3.38 Å and 2 Ag at 3.47 Å", "Ga2": "8 In (6 at 2.95 and 2 at 3.03 Å)"}, "lowest_mixture_of_other_formulas": [{"formula": "Ag3In8Ga", "space_group": "Pm-3m", "share_of_atoms": 0.615, "formation_energy_eV_per_atom": -0.05, "structure_is_from": "Alexandria"}, {"formula": "In", "share_of_atoms": 0.205}, {"formula": "Ga", "share_of_atoms": 0.179}], "energy_above_that_mixture_meV_per_atom": 59}, "notes_on_the_results": {"notes": ["DFT reaches this structure both by itself and after a learned potential has taken the relaxation's first steps. No distortion of lower symmetry was looked for, except any that an order of spins or orbitals brings, so the crystal may be unstable against one.", "The crystal's relaxation began in space group P2/m with 13 atoms in the primitive cell, and ended within 0.03 Å of the higher symmetry of space group Cmmm.", "No moments survive from a start with parallel spins."]}, "run_times": {"relaxation_and_ground_state": ["The learned potential PET-MAD, first guess at the structure, which DFT may not use (13 atoms): 16 s on 4 vCPUs (AMD EPYC).", "r²SCAN single point, 4 runs (13 atoms): from 21 s to 25 s (both of those: 32 k-points, spin-polarised) on 4 vCPUs (Intel Xeon), summing to 93 s.", "r²SCAN single point, 2 runs (13 atoms, 120 k-points, spin-polarised, light settings): 13 to 16 s each on 16 vCPUs (Intel Xeon).", "r²SCAN relaxation, 5 runs (13 atoms): from 13 s (120 k-points, 9 steps) to 78 s (280 k-points, 11 steps) on 16 vCPUs, summing to 3.5 min.", "r²SCAN single point with band energies (13 atoms, 144 k-points, bands at 236 k-points): 33 s on 16 vCPUs (Intel Xeon).", "Together these used 80 vCPU-minutes."]}}